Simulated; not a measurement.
{"series": "Ions by the loss of CO from Ru(CO)X, in the gas", "what_changes": "the ligand X", "about": "These values are gathered from the members' own records, and the series may have further members that aren't given here. A pair of members is compared in the methods that have both. The methods disagree on it if two put it in opposite orders, each by more than any stated margin, and it's otherwise too close to tell if one is within that margin. Signs are counted likewise. A percentage is null where the mean size is within the margin. Agreement between methods doesn't show that they're right.", "quantities": [{"quantity": "the threshold at 0 K of dissociative ionisation, in eV", "methods_and_checks": ["A threshold is the least energy that an electron has to bring for the parts at rest, with no barrier or resonance calculated, and a negative one means that the step gives out energy. Single points in PySCF, in a triple-zeta basis with diffuse functions (quadruple zeta for CCSD(T)), on ωB97X-D3(BJ) structures, with a shared spin–orbit shift and, unless the value is vertical, zero-point energy. A member may never have been made. Each ion has the lowest form that any start reached. Other isomers weren't searched for, and may lie lower. The check that follows covers only the members that are marked as within it. On 16 measured thresholds of dissociative ionisation (of halomethanes, three hydrides and three carbonyls), ωB97M-V is off by a mean of 0.25 eV (2.1%), which passes the limit of 3% that was set beforehand, as do its trends."], "members": [{"member": "e⁻ + RuCp(CO) → RuCp⁺ + CO + 2 e⁻ (X = Cp)", "ωB97M-V": 7.88, "PBE0-D3(BJ)": 8.24, "r²SCAN-D4": 8.54, "B2GP-PLYP-D3(BJ)": 8.08, "CCSD(T)": 7.99}, {"member": "e⁻ + Ru(EtCp)(CO) → Ru(EtCp)⁺ + CO + 2 e⁻ (X = EtCp, ethylcyclopentadienyl)", "ωB97M-V": 7.74, "PBE0-D3(BJ)": 8.07, "r²SCAN-D4": 8.36, "B2GP-PLYP-D3(BJ)": 7.93}, {"member": "e⁻ + Ru(allyl)(CO) → Ru(allyl)⁺ + CO + 2 e⁻ (X = allyl, allyl)", "ωB97M-V": 8.47, "PBE0-D3(BJ)": 8.82, "r²SCAN-D4": 9.07, "B2GP-PLYP-D3(BJ)": 8.94, "CCSD(T)": 8.71}, {"member": "e⁻ + RuH(CO) → RuH⁺ + CO + 2 e⁻ (X = H)", "note": "The methods disagree on the spin of RuH⁺: the triplet is lower in ωB97M-V, by up to 0.20 eV. The relaxed RuH⁺ is taken as the quintet in every method. CCSD(T) is unsure, since its triples move it by 0.69 eV for this value.", "ωB97M-V": 10.19, "PBE0-D3(BJ)": 10.53, "r²SCAN-D4": 10.88, "B2GP-PLYP-D3(BJ)": 10.56, "CCSD(T)": 10.32}, {"member": "e⁻ + RuMe(CO) → RuMe⁺ + CO + 2 e⁻ (X = Me)", "note": "CCSD(T) is unsure, since its triples move it by 0.67 eV for this value. The triplet of RuMe⁺ lies too close to its quintet to be sure of its spin.", "ωB97M-V": 9.35, "PBE0-D3(BJ)": 9.63, "r²SCAN-D4": 9.91, "B2GP-PLYP-D3(BJ)": 9.71, "CCSD(T)": 9.49}, {"member": "e⁻ + RuEt(CO) → RuEt⁺ (rearranged) + CO + 2 e⁻ (X = Et)", "note": "RuEt(CO) has 1 further Ru–H contact at a bonding distance (1.97 Å). RuEt⁺ has 1 new Ru–C contact at a bonding distance (2.28 Å) and 1 new Ru–H contact at a bonding distance (1.75 Å). So this value isn't comparable with an intact ion's. ωB97M-V is 0.37 eV from CCSD(T) for this value, so the main value is unsure.", "ωB97M-V": 8.71, "PBE0-D3(BJ)": 9.15, "r²SCAN-D4": 9.45, "B2GP-PLYP-D3(BJ)": 9.31, "CCSD(T)": 9.08}, {"member": "e⁻ + RuF(CO) → RuF⁺ + CO + 2 e⁻ (X = F)", "ωB97M-V": 9.99, "PBE0-D3(BJ)": 10.39, "r²SCAN-D4": 10.62, "B2GP-PLYP-D3(BJ)": 10.32, "CCSD(T)": 10.19}, {"member": "e⁻ + RuCl(CO) → RuCl⁺ + CO + 2 e⁻ (X = Cl)", "note": "The doublet of RuCl(CO) lies too close to its quartet to be sure of its spin.", "ωB97M-V": 9.84, "PBE0-D3(BJ)": 10.17, "r²SCAN-D4": 10.33, "B2GP-PLYP-D3(BJ)": 10.13, "CCSD(T)": 10.04}, {"member": "e⁻ + RuI(CO) → RuI⁺ + CO + 2 e⁻ (X = I)", "note": "The methods disagree on the spin of RuI(CO): the doublet is lower in B2GP-PLYP-D3(BJ), by up to 0.02 eV. The relaxed RuI(CO) is taken as the quartet in every method.", "ωB97M-V": 9.56, "PBE0-D3(BJ)": 9.79, "r²SCAN-D4": 9.91, "B2GP-PLYP-D3(BJ)": 9.73, "CCSD(T)": 9.64}, {"member": "e⁻ + Ru(acac)(CO) → Ru(acac)⁺ + CO + 2 e⁻ (X = acac, acetylacetonato)", "ωB97M-V": 8.79, "PBE0-D3(BJ)": 9.07, "r²SCAN-D4": 9.28, "B2GP-PLYP-D3(BJ)": 9.18}, {"member": "e⁻ + Ru(Me-amd)(CO) → Ru(Me-amd)⁺ + CO + 2 e⁻ (X = Me-amd, N,N'-dimethylacetamidinato)", "note": "ωB97M-V lies 0.30 eV outside the other functionals' range for this value, so the main value is unsure. In smaller compounds of transition metals where it did so, CCSD(T) usually lay towards the others.", "ωB97M-V": 8.1, "PBE0-D3(BJ)": 8.41, "r²SCAN-D4": 8.65, "B2GP-PLYP-D3(BJ)": 8.54}], "agreement": {"margin": 0.05, "all methods": {"on_each_member's_sign": {"agree": 11, "disagree": 0}, "on_each_pair's_order": {"agree": 53, "disagree": 1, "too_close_to_tell": 1}}, "PBE0-D3(BJ) against ωB97M-V": {"on_each_member's_sign": {"agree": 11, "disagree": 0}, "on_each_pair's_order": {"agree": 54, "disagree": 1}, "mean_difference": 0.332, "mean_absolute_difference_as_percent_of_the_mean_size": 3.7, "mean_absolute_difference_in_changes_between_members_as_percent_of_their_mean_size": 6.5}, "r²SCAN-D4 against ωB97M-V": {"on_each_member's_sign": {"agree": 11, "disagree": 0}, "on_each_pair's_order": {"agree": 53, "disagree": 1, "too_close_to_tell": 1}, "mean_difference": 0.58, "mean_absolute_difference_as_percent_of_the_mean_size": 6.5, "mean_absolute_difference_in_changes_between_members_as_percent_of_their_mean_size": 12.1}, "B2GP-PLYP-D3(BJ) against ωB97M-V": {"on_each_member's_sign": {"agree": 11, "disagree": 0}, "on_each_pair's_order": {"agree": 53, "disagree": 1, "too_close_to_tell": 1}, "mean_difference": 0.346, "mean_absolute_difference_as_percent_of_the_mean_size": 3.9, "mean_absolute_difference_in_changes_between_members_as_percent_of_their_mean_size": 14.7}, "CCSD(T) against ωB97M-V": {"on_each_member's_sign": {"agree": 8, "disagree": 0}, "on_each_pair's_order": {"agree": 28, "disagree": 0}, "mean_difference": 0.184, "mean_absolute_difference_as_percent_of_the_mean_size": 2.0, "mean_absolute_difference_in_changes_between_members_as_percent_of_their_mean_size": 10.8}}}, {"quantity": "the threshold at 0 K of dissociative attachment, with the electron on what remains, in eV", "methods_and_checks": ["A threshold is the least energy that an electron has to bring for the parts at rest, with no barrier or resonance calculated, and a negative one means that the step gives out energy. Single points in PySCF, in a triple-zeta basis with diffuse functions (quadruple zeta for CCSD(T)), on ωB97X-D3(BJ) structures, with a shared spin–orbit shift and, unless the value is vertical, zero-point energy. A member may never have been made. Each ion has the lowest form that any start reached. Other isomers weren't searched for, and may lie lower. Thresholds of attachment aren't checked against measurements."], "members": [{"member": "e⁻ + RuCp(CO) → RuCp⁻ + CO (X = Cp)", "note": "The methods disagree on the spin of RuCp⁻: in CCSD(T) the triplet, at the neutral's structure, is 0.06 eV below the relaxed quintet that is given, in electronic energy. The methods disagree on the spin of RuCp⁻: the triplet is lower in B2GP-PLYP-D3(BJ), by up to 0.09 eV. The relaxed RuCp⁻ is taken as the quintet in every method.", "ωB97M-V": 1.67, "PBE0-D3(BJ)": 1.96, "r²SCAN-D4": 2.1, "B2GP-PLYP-D3(BJ)": 2.09, "CCSD(T)": 1.79}, {"member": "e⁻ + Ru(EtCp)(CO) → Ru(EtCp)⁻ + CO (X = EtCp, ethylcyclopentadienyl)", "note": "The methods disagree on the spin of Ru(EtCp)⁻: the quintet is lower in ωB97M-V, by up to 0.06 eV. The relaxed Ru(EtCp)⁻ is taken as the triplet in every method.", "ωB97M-V": 1.84, "PBE0-D3(BJ)": 2.05, "r²SCAN-D4": 2.19, "B2GP-PLYP-D3(BJ)": 2.04}, {"member": "e⁻ + Ru(allyl)(CO) → Ru(allyl)⁻ + CO (X = allyl, allyl)", "note": "The triplet of Ru(allyl)⁻ lies too close to its singlet to be sure of its spin. In ωB97M-V, Ru(allyl)⁻ is a mixture of spins (⟨S²⟩ is 0.88, against 0.00 for a pure singlet), and no energy is corrected for that. Its own record has more doubts.", "ωB97M-V": 1.69, "PBE0-D3(BJ)": 1.95, "r²SCAN-D4": 2.06, "B2GP-PLYP-D3(BJ)": 1.97, "CCSD(T)": 1.64}, {"member": "e⁻ + RuH(CO) → RuH⁻ + CO (X = H)", "note": "In ωB97M-V, RuH⁻ is a mixture of spins (⟨S²⟩ is 2.32, against 2.00 for a pure triplet), and no energy is corrected for that.", "ωB97M-V": 1.3, "PBE0-D3(BJ)": 1.66, "r²SCAN-D4": 1.84, "B2GP-PLYP-D3(BJ)": 1.86, "CCSD(T)": 1.43}, {"member": "e⁻ + RuMe(CO) → RuMe⁻ + CO (X = Me)", "note": "In ωB97M-V, RuMe⁻ is a mixture of spins (⟨S²⟩ is 2.24, against 2.00 for a pure triplet), and no energy is corrected for that.", "ωB97M-V": 1.15, "PBE0-D3(BJ)": 1.52, "r²SCAN-D4": 1.68, "B2GP-PLYP-D3(BJ)": 1.68, "CCSD(T)": 1.24}, {"member": "e⁻ + RuEt(CO) → RuEt⁻ + CO (X = Et)", "note": "RuEt(CO) has 1 further Ru–H contact at a bonding distance (1.97 Å). In ωB97M-V, RuEt⁻ is a mixture of spins (⟨S²⟩ is 2.23, against 2.00 for a pure triplet), and no energy is corrected for that.", "ωB97M-V": 1.49, "PBE0-D3(BJ)": 1.84, "r²SCAN-D4": 1.97, "B2GP-PLYP-D3(BJ)": 2.03, "CCSD(T)": 1.56}, {"member": "e⁻ + RuF(CO) → RuF⁻ + CO (X = F)", "ωB97M-V": 0.55, "PBE0-D3(BJ)": 0.93, "r²SCAN-D4": 1.01, "B2GP-PLYP-D3(BJ)": 0.79, "CCSD(T)": 0.49}, {"member": "e⁻ + RuCl(CO) → RuCl⁻ + CO (X = Cl)", "note": "The doublet of RuCl(CO) lies too close to its quartet to be sure of its spin.", "ωB97M-V": 0.3, "PBE0-D3(BJ)": 0.69, "r²SCAN-D4": 0.76, "B2GP-PLYP-D3(BJ)": 0.56, "CCSD(T)": 0.35}, {"member": "e⁻ + RuI(CO) → RuI⁻ + CO (X = I)", "note": "The methods disagree on the spin of RuI(CO): the doublet is lower in B2GP-PLYP-D3(BJ), by up to 0.02 eV. The relaxed RuI(CO) is taken as the quartet in every method.", "ωB97M-V": 0.11, "PBE0-D3(BJ)": 0.5, "r²SCAN-D4": 0.59, "B2GP-PLYP-D3(BJ)": 0.39, "CCSD(T)": 0.19}, {"member": "e⁻ + Ru(acac)(CO) → Ru(acac)⁻ + CO (X = acac, acetylacetonato)", "ωB97M-V": 1.71, "PBE0-D3(BJ)": 1.97, "r²SCAN-D4": 2.1, "B2GP-PLYP-D3(BJ)": 2.0}, {"member": "e⁻ + Ru(Me-amd)(CO) → Ru(Me-amd)⁻ + CO (X = Me-amd, N,N'-dimethylacetamidinato)", "note": "ωB97M-V lies 0.33 eV outside the other functionals' range for this value, so the main value is unsure. In smaller compounds of transition metals where it did so, CCSD(T) usually lay towards the others.", "ωB97M-V": 1.9, "PBE0-D3(BJ)": 2.23, "r²SCAN-D4": 2.36, "B2GP-PLYP-D3(BJ)": 2.29}], "agreement": {"margin": 0.05, "all methods": {"on_each_member's_sign": {"agree": 11, "disagree": 0}, "on_each_pair's_order": {"agree": 47, "disagree": 1, "too_close_to_tell": 7}}, "PBE0-D3(BJ) against ωB97M-V": {"on_each_member's_sign": {"agree": 11, "disagree": 0}, "on_each_pair's_order": {"agree": 52, "disagree": 0, "too_close_to_tell": 3}, "mean_difference": 0.326, "mean_absolute_difference_as_percent_of_the_mean_size": 26.2, "mean_absolute_difference_in_changes_between_members_as_percent_of_their_mean_size": 9.8}, "r²SCAN-D4 against ωB97M-V": {"on_each_member's_sign": {"agree": 11, "disagree": 0}, "on_each_pair's_order": {"agree": 52, "disagree": 0, "too_close_to_tell": 3}, "mean_difference": 0.45, "mean_absolute_difference_as_percent_of_the_mean_size": 36.1, "mean_absolute_difference_in_changes_between_members_as_percent_of_their_mean_size": 9.8}, "B2GP-PLYP-D3(BJ) against ωB97M-V": {"on_each_member's_sign": {"agree": 11, "disagree": 0}, "on_each_pair's_order": {"agree": 47, "disagree": 1, "too_close_to_tell": 7}, "mean_difference": 0.363, "mean_absolute_difference_as_percent_of_the_mean_size": 29.1, "mean_absolute_difference_in_changes_between_members_as_percent_of_their_mean_size": 21.0}, "CCSD(T) against ωB97M-V": {"on_each_member's_sign": {"agree": 8, "disagree": 0}, "on_each_pair's_order": {"agree": 27, "disagree": 0, "too_close_to_tell": 1}, "mean_difference": 0.0538, "mean_absolute_difference_as_percent_of_the_mean_size": 7.9, "mean_absolute_difference_in_changes_between_members_as_percent_of_their_mean_size": 11.1}}}]}